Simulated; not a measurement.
{"formula": "MnCo2", "space_group": "Cmmm", "property": "optical response and colour of a metal", "method": {"name": "r²SCAN", "program": "dft", "known_error": "In our tests on 21 metals, its reflectance near 633 nm missed the measured one by 4 percentage points in the median, but by 19 to 28 in copper, TiN and AuAl₂, and in an earlier test by 38 in VN."}, "notes": ["The spectrum is that of independent particles, without local fields or spin–orbit coupling. The free electrons' damping isn't calculated, but taken as 0.1 eV. The transitions between bands are smeared by 0.1 eV, and their lifetimes, which would smooth peaks and dips, are left out.", "A reflectance is a flat surface's at normal incidence, and the colour is that of its mirror reflection in daylight. They and ε are means over polarisations. The film is free-standing and has that mean ε, and the sunlight is AM1.5G. The sphere is far smaller than the wavelength, and a value for a range is a mean over photon energy. The dip is the lowest clear local minimum from 390 to 750 nm, and its place is only rough.", "These are the figures of the magnetic order that is given, and can change much with that order. The plasma energy and colour can be far off if the moments are false.", "The lowest plasmon is taken as the first energy at which ε₁ rises through zero with an ε₂ under 2, or under 5 if that zero is sharp. The strongest peak of energy loss can lie far higher.", "The remaining notes are on the crystal's structure and ground state.", "r²SCAN can give a metal moments that are too large, or that the real one lacks, and can choose the wrong order.", "r²SCAN's large moments on Mn made several metals' volumes over 5% too large in our tests."], "caution": "The crystal's structure or ground state is in some doubt; see the notes after the results.", "structure": {"cell": {"a": 4.044, "b": 12.132, "c": 2.847}, "sites": [["Mn", "4i", 0, 0.331, 0], ["Co", "2a", 0, 0, 0], ["Co", "2c", 0.5, 0, 0.5], ["Co", "4j", 0, 0.16, 0.5]], "relaxed_in": "r²SCAN", "starting_structure": "a calculated one from the Alexandria database"}, "values": {"unscreened_plasma_energy_of_free_electrons_eV": 4.46, "least_unscreened_plasma_energy_over_polarisations_eV": 4.31, "polarisation_of_plasmon_and_onset": "none, as they are those of the mean ε", "lowest_plasmon_eV": 7.58, "interband_onset_eV": null, "reflectance_percent": {"450 nm": 51, "550 nm": 53, "633 nm": 58, "650 nm": 59}, "permittivity_at_633_nm": {"ε1": -3.1, "ε2": 23}, "dip_in_reflectance": {"wavelength_nm": 510, "reflectance_percent": 49}, "interband_ε2": {"0.5 eV": 47, "0.75 eV": 42, "1 eV": 39, "1.25 eV": 35, "1.5 eV": 30, "2 eV": 22, "3 eV": 20, "5 eV": 6.9}, "plasmonic_quality_−ε1/ε2_at_633_nm": 0.14, "colour_CIELAB": {"L*": 78, "a*": 4, "b*": 3, "C*": 5}, "sunlight_absorbed_by_an_opaque_piece_percent": 40, "daylight_through_a_10_nm_film_percent": 24, "width_of_hyperbolic_range_eV": 0.0, "absorption_of_a_small_sphere_in_water_um2_per_um3": {"400 to 700 nm": 13, "700 to 1350 nm": 4.4}, "mean_interband_ε2_from_800_to_2500_nm": 38}, "ground_state": {"method": "r²SCAN", "program": "dft", "energy_above_hull_meV_per_atom": 0, "magnetic_order": "ferromagnetic"}, "notes_on_the_results": {"notes": ["The free electrons' plasma energy is 4.46 eV (4.6 along a, 4.3 along b and 4.5 along c). The mean ε₁ first rises through zero at 2.32 eV, but with an ε₂ of 17 that is too damped to count as a plasmon. The lowest zero that is sharp, or has little loss, is the plasmon at 7.58 eV. By axis, the lowest plasmons are: 7.58 eV (a zero at 1.02 eV is too damped) along a, 7.54 eV (a zero at 0.93 eV is too damped) along b and none under 8 eV (a zero at 0.66 eV is too damped) along c.", "The mean ε₂ of the transitions between bands is already over 1 at 0.3 eV, the lowest energy that is looked at, so no onset is given. A clear window, in which it stays under 1 just above the plasmon, is looked for only where the plasmon lies under 5 eV.", "At 633 nm, depending on the polarisation, it reflects 59% along a, 55% along b and 60% along c, a contrast of 5 points.", "The absorption of a small sphere of it in water has no strong, clear peak between 0.5 and 5 eV, but rises to 78 μm² per μm³ by 5 eV. The sphere's plasmon needs ε₁ near −3.5 and a small ε₂.", "From 0.67 eV to 1.68 eV, ε₁ is negative for one polarisation and positive for another, and that is the widest of several such stretches. But to count as hyperbolic it has to be larger in size than ε₂ in both, and no such range is 0.05 eV wide. Within that stretch it comes nearest at 1.26 eV, where ε is 4.9 + 31i along a, −1.9 + 39i along b and −6.2 + 39i along c.", "The remaining notes are on the crystal's structure and ground state.", "The crystal's relaxation moved far from the starting structure."]}, "run_times": {"this_property": ["r²SCAN single point with independent-particle optics (6 atoms, 1,188 k-points, 594-point k-mesh for the optics, 112 bands, k·p interpolation between the k-points, spin-polarised): 4.8 min on 4 vCPUs (Intel Xeon)."]}}